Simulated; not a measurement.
{"formula": "SrMgF4", "space_group": "P2_1", "property": "the gap in a hybrid whose share of exact exchange follows the crystal's screening", "method": {"name": "a dielectric-dependent hybrid, starting from the crystal as relaxed in r²SCAN", "program": "dft", "run_in": "DD-r²SCANH with spin–orbit coupling", "in_general": "DD-r²SCANH is r²SCAN with a share 1/ε∞ of exact exchange at every range. Elements beyond Ni bring spin–orbit coupling, except beside some lanthanides. Zero-point motion, narrowing wide gaps by up to 1 eV, is omitted. Allowing for both, over 39 solids (Riemelmoser et al., 2026, Nat. Commun. 17, 8323) its mean error was 0.1 eV for gaps under 4.5 eV and 0.4 above. HSE06 rivals it only below 2 eV. The DFT code gives the permittivity and the levels, and our own scripts find the band edges among them.", "caveats": ["This hybrid has no fitted number, but its authors chose r²SCAN as its base by agreement with measured band gaps, and this crystal may have been among those compared."]}, "notes": ["The DFT code calculated the crystal as relaxed in r²SCAN, with no atom moved, in the dielectric-dependent hybrid DD-r²SCANH, which here is r²SCAN with 47.6% exact exchange at every range."], "values": {"band_gap_by_DD-r²SCANH_in_eV": 12.75, "excess_of_the_least_direct_gap_over_the_band_gap_by_DD-r²SCANH_in_eV": 0, "electronic_permittivity_by_r²SCAN": 2.1}, "structure": {"cell": {"a": 7.473, "b": 16.888, "c": 7.801, "beta": 105}, "sites": [["Sr", "2a", 0.1576, 0, 0.1632], ["Sr", "2a", 0.1521, 0.67, 0.6604], ["Sr", "2a", 0.1681, 0.3349, 0.6652], ["Sr", "2a", 0.1821, 0.6799, 0.1679], ["Sr", "2a", 0.2151, 0.0187, 0.683], ["Sr", "2a", 0.2318, 0.3542, 0.1828], ["Mg", "2a", 0.3263, 0.8596, 0.4563], ["Mg", "2a", 0.3262, 0.8571, 0.9559], ["Mg", "2a", 0.3319, 0.1936, 0.9598], ["Mg", "2a", 0.3387, 0.1927, 0.4557], ["Mg", "2a", 0.3383, 0.5245, 0.4621], ["Mg", "2a", 0.3428, 0.5251, 0.9584], ["F", "2a", 0.0892, 0.9198, 0.8712], ["F", "2a", 0.0958, 0.5839, 0.3864], ["F", "2a", 0.0984, 0.9248, 0.4287], ["F", "2a", 0.1006, 0.2591, 0.9276], ["F", "2a", 0.113, 0.2598, 0.3744], ["F", "2a", 0.1118, 0.5888, 0.9134], ["F", "2a", 0.16, 0.7656, 0.4276], ["F", "2a", 0.171, 0.1002, 0.4007], ["F", "2a", 0.172, 0.4334, 0.9029], ["F", "2a", 0.177, 0.0989, 0.9388], ["F", "2a", 0.2124, 0.4256, 0.446], ["F", "2a", 0.2091, 0.756, 0.9098], ["F", "2a", 0.275, 0.1906, 0.6921], ["F", "2a", 0.2763, 0.859, 0.1942], ["F", "2a", 0.3372, 0.5467, 0.7099], ["F", "2a", 0.3495, 0.507, 0.2118], ["F", "2a", 0.3821, 0.8705, 0.7192], ["F", "2a", 0.3841, 0.2072, 0.2193], ["F", "2a", 0.4206, 0.9723, 0.4557], ["F", "2a", 0.4237, 0.9681, 0.0051], ["F", "2a", 0.4312, 0.3054, 0.9497], ["F", "2a", 0.4344, 0.634, 0.4464], ["F", "2a", 0.4515, 0.2982, 0.5249], ["F", "2a", 0.4521, 0.63, 0.0381]], "relaxed_in": "r²SCAN", "starting_structure": "a measured one from the Crystallography Open Database"}, "notes_on_the_results": {"notes": ["That share is the inverse of the electronic permittivity, which by perturbation theory in r²SCAN is 2.10, the mean of the principal values 2.07, 2.11 and 2.13.", "Band gap in DD-r²SCANH, with spin–orbit coupling: 12.75 eV, direct, at Γ. Without the coupling the band gap is 12.76 eV.", "DD-r²SCANH tends to overestimate gaps over 10 eV. In four solids to which it gives 13 to 23 eV, it lies 0.2 to 1.7 eV above the measured gaps, or 0.2 to 1.5 with zero-point motion allowed for (Riemelmoser et al., 2026, Nat. Commun. 17, 8323)."]}, "run_times": {"this_calculation": ["r²SCAN DFPT permittivity and Born charges with their ground state (72 atoms, 12 k-points, further k-points of its own for the field's response): 5.2 min on 16 vCPUs (Intel Xeon).", "r²SCAN-based global hybrid single point with band energies (72 atoms, 6 k-points, bands at 6 k-points): 7.6 min on 32 vCPUs (AMD EPYC).", "r²SCAN+SOC single point with band energies (72 atoms, 8 k-points, with a search for the band edges over many further k-points): 2.3 min on 16 vCPUs (AMD EPYC).", "r²SCAN-based global hybrid+SOC single point (72 atoms, 6 k-points): 7.1 h on 32 vCPUs (Intel Xeon).", "Together these used 232 vCPU-hours."]}}